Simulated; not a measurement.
{"formula": "ScGa", "space_group": "Cmcm", "property": "surface energy and work function", "of": {"face": "(1 1 0)", "termination": "Ga, with Sc at 1.06 Å beneath it as cut"}, "method": {"name": "r²SCAN on a slab", "program": "dft", "known_error": "In our r²SCAN tests, work functions were 0.2 eV too low on average and up to 0.7 (37 faces of 16 crystals), and five elements' mean surface energies within 21% of measurement; compounds' are untested."}, "notes": ["The surface stress is rough: in our test on one face of a metal, it went from 0.8 to 1.9 N/m with the mesh and the thickness.", "The cut breaks 28.3 Sc–Ga (2.86 to 3.00 Å), 9.4 Ga–Ga (2.53 Å) and 9.4 Sc–Sc (3.61 Å) bonds per nm², for the two new faces together.", "The slab is bare and stoichiometric. A learned potential (PET-OMat) chose its cut and starting positions, from which r²SCAN relaxed it. A reconstruction may have been missed, and no other thickness was tried."], "caution": "Some of these results are doubtful; see the notes after them.", "structure": {"cell": {"a": 4.039, "b": 10.174, "c": 3.876}, "sites": [["Sc", "4c", 0, 0.1381, 0.25], ["Ga", "4c", 0, 0.4199, 0.25]], "relaxed_in": "r²SCAN", "starting_structure": "a measured one from the Crystallography Open Database", "slab": {"atoms": 12, "thickness_A": 11.3, "surface_cell": {"a": 3.88, "b": 5.47, "gamma": 90.0}}}, "values": {"surface_energy_J_per_m2": 1.69, "work_function_eV": 3.84, "tensile_surface_stress_averaged_over_directions_N_per_m": -0.1, "outer_atoms_move_out_from_slab_middle_A": {"Ga": -0.34}}, "ground_state": {"method": "r²SCAN", "program": "dft", "energy_above_hull_meV_per_atom": 0, "magnetic_order": "ferromagnetic", "kind_of_order_is_decided_in_this_method": false}, "notes_on_the_results": {"notes": ["The slab loses the crystal's weak moments, of up to 0.10 μB, so its energy is counted from the crystal without them. A run can lose moments even where they would lower its energy, so a slab with moments may be lower.", "Another cut of this face gives 1.71 J/m².", "The remaining notes are on the crystal's structure and ground state.", "Learned potentials relaxed some other structures of this formula and put them higher, and DFT didn't calculate them, so one may still be lower.", "The magnetic order is undecided, since the lowest states are too close to rank with confidence. DFT often gives a metal weak moments that the real one lacks, so this one's may not be real."]}, "run_times": {"this_property": ["The learned potential PET-OMat, first guess at the structure, which DFT may not use (4 atoms): 9 s on 4 vCPUs (AMD EPYC).", "The learned potential PET-OMat, screening and relaxations of candidate slabs, 3 runs (at most 96 atoms): from 18 s (1 face) to 72 s (13 faces) on 16 vCPUs (AMD EPYC), summing to 1.9 min.", "r²SCAN relaxation in a fixed cell, 6 runs (12 atoms, spin-polarised, cell with vacuum): from 20 s (90 k-points, 3 steps) to 47 s (70 k-points, 5 steps) on 16 vCPUs (AMD EPYC), summing to 3.6 min.", "r²SCAN single point, 7 runs: from 14 s (12 atoms, 140 k-points, cell with vacuum) to 39 s (12 atoms, 196 k-points, spin-polarised, cell with vacuum) on 16 vCPUs (AMD EPYC), summing to 3.1 min.", "r²SCAN single point, 2 runs (4 atoms): 18 s (3,332 k-points) and 23 s (2,520 k-points) on 4 vCPUs (AMD EPYC).", "Together these used 2.3 vCPU-hours.", "These runs were for 4 cuts of its faces together."]}}